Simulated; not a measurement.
{"material": "amorphous SiO₂/largely crystalline HfO₂ with an oxide layer of 75% Ba and 25% Tb", "family": "dipole layers between amorphous silica and largely crystalline hafnia", "design": {"dopant": "Tb", "codopant": "Ba", "share": 75}, "added_cations_1e14_per_cm2": {"Ba": 5.44, "Tb": 1.81}, "method": "Learned potentials made this structure. NEP89 quenched the two films, and PET-MAD relaxed them, and then, with every mass set to 25 u, melted the middle of the stack at 5000 K, held it at 3200 K for 4.5 ps, cooled it to 1400 K in 9 ps and then to 100 K, and relaxed it. r²SCAN in our DFT code at 500 eV (PAW, Γ point, dipole correction) then relaxed it for up to 12 steps, towards 0.12 eV/Å. Atoms tagged 0 stayed where the potentials put them, and those tagged 2 moved as one body. The undoped stacks' and crystalline oxides' values were calculated beforehand in our DFT code, with the same PAW files. A threshold shift is the vacuum step of a blank, which is the same stack with a layer of HfO₂, less this stack's. The learned potential is poor for open 4f shells, so it melted Y in place of Tb, and only the DFT relaxation tells the two apart. There Tb is trivalent, with its 4f electrons held in the core, so their levels are left out of the gap.", "check_against_measurements": "This method missed its check: for six elements, differences between mean shifts were 0.32 V off, where 0.25 was allowed and predicting no change gives 0.44. That supports a large change's direction, and not its size. The other quantities are unchecked. No measured shift was compared for Ba. No measured shift was compared for Tb.", "limits": "There is no silicon channel, gate metal or fixed charge, and the layer was put at the interface by hand. The potentials have no explicit long-range electrostatics. PET-MAD's energies favour large dipoles more than r²SCAN's do, so it probably exaggerates differences between layers. The slab's free faces can set its gap. The melt's height is fixed by an assumed volume for each oxide, which the added thickness mostly repeats.", "note": "This is one small glass. Its step scatters from glass to glass by 0.6 to 1.2 V, depending on the layer, so only the mean of many is a prediction. A state's shares are as our DFT code divides it among the atoms, and another division would give other shares.", "caution": "Some of these results are doubtful; see the notes after them.", "zero_of_the_shifts": "The blank only adds HfO₂ to HfO₂, which should shift nothing, yet its vacuum step lies 0.26 ± 0.05 V from that of the stack with no layer, for an unknown cause. So the zero of these shifts is unsure by about that much, and those from the blank were mostly more negative than the measured ones.", "threshold_shift_of_all_cells_V": {"mean": -1.059, "standard_error": 0.084, "cells": 127, "mean_from_the_stack_with_no_layer": -0.798}, "r2SCAN": {"vacuum_step_hafnia_less_silica_eV": 0.347, "slab_gap_eV": 2.569, "highest_filled_state_shares": {"Si": 0.0, "O": 0.95, "Hf": 0.05, "Ba": 0.0, "Tb": 0.0}, "lowest_empty_state_shares": {"Si": 0.35, "O": 0.52, "Hf": 0.0, "Ba": 0.1, "Tb": 0.02}, "threshold_shift_V": -1.508, "largest_force_left_eV_per_angstrom": 0.086, "dopants": {"Ba": {"effective_coordination_number": 5.31, "oxygen_bond_angstrom": 2.701, "share_of_its_oxygens_on_Si": 0.6, "share_of_its_oxygens_on_Hf": 0.48}, "Tb": {"effective_coordination_number": 5.09, "oxygen_bond_angstrom": 2.282, "share_of_its_oxygens_on_Si": 0.64, "share_of_its_oxygens_on_Hf": 0.36}}, "Si_O_Si_bridges": 41, "oxygens_on_one_Si": 13, "O_O_bonds": 0}, "structure_from_the_learned_potentials": {"cell_angstrom": [10.5, 10.5, 30.0], "elements": "Si Si O O Si O Si O Si Si O O O O O O Si O O Si O O Si O O O O O Si O O O O Si O O Si Si O O Si O Si Si O O Si Si O O O O O O Si O O O O O O O Si O O Si O Si Si O O Si O O O O O O Hf O Hf O O O Hf O O O O O O O Hf O O Hf O O O Hf O Hf Hf Hf Hf O Hf O Hf Hf O Hf O O O O O Hf O O Hf Hf O O Hf Hf O O O O O O O O O Hf Hf O O O Hf O Hf Hf Ba Ba O Ba O Ba Ba O Ba Tb O O O O Tb O O", "tags": "01010000111000011101111001001111111001100001110001010110001110011110111022211112211121111122122211112122122121122121211221212111121112221121111211111111111111111", "positions_angstrom": [[4.026, 0.804, 6.171], [7.784, 4.638, 11.29], [7.85, 9.579, 5.325], [4.923, 7.012, 11.929], [6.425, 9.243, 6.083], [7.815, 1.216, 8.539], [9.622, 6.257, 6.001], [5.628, 2.714, 8.819], [5.027, 8.016, 10.679], [0.815, 2.714, 10.395], [3.648, 4.788, 12.526], [0.784, 2.546, 5.48], [5.471, 4.987, 5.532], [0.204, 5.222, 5.3], [9.85, 6.064, 7.619], [6.16, 7.661, 9.604], [6.958, 2.109, 9.61], [3.224, 9.736, 12.85], [6.724, 6.075, 7.593], [6.666, 6.206, 9.186], [0.311, 4.233, 9.781], [3.58, 3.678, 10.173], [3.356, 3.36, 11.744], [9.876, 7.841, 5.654], [8.093, 5.905, 5.491], [3.636, 7.948, 9.872], [2.8, 4.302, 5.42], [1.184, 4.244, 7.493], [5.068, 5.603, 12.721], [6.678, 1.094, 10.869], [1.334, 6.683, 9.136], [1.908, 1.841, 9.474], [8.829, 9.724, 15.351], [4.688, 3.988, 9.085], [5.502, 5.217, 9.691], [3.598, 0.368, 7.705], [8.024, 10.09, 8.449], [2.027, 8.065, 9.758], [6.354, 4.752, 12.15], [4.524, 2.376, 6.015], [1.084, 0.961, 5.784], [5.212, 10.276, 5.699], [9.383, 9.387, 5.895], [7.159, 10.045, 11.155], [8.898, 4.702, 12.427], [0.733, 8.911, 13.726], [1.238, 4.073, 5.881], [2.177, 0.593, 8.494], [4.113, 4.438, 7.672], [7.243, 1.267, 14.396], [6.049, 7.687, 5.684], [1.526, 8.098, 11.369], [2.629, 0.649, 5.303], [8.078, 9.501, 9.93], [7.359, 10.385, 15.263], [6.734, 9.429, 7.685], [9.28, 9.691, 7.5], [1.032, 0.646, 7.371], [7.722, 3.342, 10.306], [1.712, 3.19, 11.748], [1.818, 9.59, 9.21], [10.432, 10.447, 5.202], [4.257, 4.004, 6.115], [6.205, 9.389, 14.637], [7.921, 5.869, 10.176], [1.876, 9.0, 12.67], [7.998, 9.817, 12.461], [0.467, 5.274, 8.513], [5.465, 1.343, 16.77], [5.62, 9.406, 11.308], [10.161, 1.795, 10.913], [6.55, 6.152, 5.998], [5.388, 9.799, 23.986], [7.853, 8.38, 22.643], [2.838, 9.923, 24.099], [6.82, 4.681, 18.905], [7.114, 6.469, 16.577], [0.08, 1.202, 22.075], [2.428, 6.511, 18.575], [10.361, 9.951, 24.142], [9.689, 1.376, 23.789], [9.928, 6.584, 15.134], [0.041, 8.171, 22.043], [8.988, 4.129, 17.015], [9.456, 4.714, 23.656], [1.345, 1.209, 18.434], [1.176, 2.994, 20.467], [4.279, 3.106, 20.051], [6.392, 9.957, 20.416], [0.118, 4.867, 22.039], [2.949, 6.58, 24.027], [7.878, 4.528, 22.472], [7.709, 10.155, 18.807], [0.453, 3.039, 23.936], [8.322, 6.406, 24.117], [6.609, 9.984, 22.416], [0.952, 4.006, 15.158], [9.252, 6.324, 19.599], [5.332, 4.931, 22.008], [10.206, 8.28, 19.886], [5.417, 1.324, 22.18], [4.944, 8.305, 19.932], [4.093, 8.263, 23.537], [1.782, 3.035, 22.41], [7.517, 6.742, 18.467], [2.605, 8.29, 22.123], [1.494, 9.986, 22.493], [3.887, 5.189, 18.13], [4.144, 1.076, 23.79], [10.45, 1.296, 19.839], [1.205, 6.549, 20.303], [9.515, 8.055, 23.694], [0.262, 6.466, 23.998], [5.274, 8.35, 21.963], [2.683, 4.828, 22.182], [9.21, 3.154, 19.877], [5.67, 1.767, 24.798], [5.038, 4.955, 19.894], [3.572, 8.205, 18.319], [8.54, 2.986, 24.498], [6.818, 6.355, 22.6], [7.89, 3.012, 18.322], [7.928, 0.896, 23.068], [9.023, 1.168, 18.24], [4.212, 4.964, 23.691], [0.139, 5.203, 16.389], [3.83, 10.094, 20.036], [1.155, 9.965, 20.382], [6.505, 6.73, 20.406], [3.369, 3.04, 23.861], [8.822, 8.451, 18.294], [9.132, 10.06, 20.254], [6.714, 0.198, 16.801], [5.441, 6.792, 23.974], [2.622, 1.172, 22.269], [1.576, 6.49, 22.429], [10.491, 4.7, 19.996], [3.863, 6.586, 20.225], [5.901, 4.319, 24.478], [6.743, 1.596, 19.31], [4.952, 1.277, 20.074], [1.696, 6.663, 16.581], [2.379, 9.964, 18.451], [6.73, 2.833, 23.558], [4.764, 7.7, 16.108], [7.942, 7.574, 13.868], [6.274, 8.417, 18.392], [0.783, 5.439, 13.004], [0.963, 8.406, 18.372], [7.144, 4.252, 15.094], [9.64, 1.161, 13.242], [4.177, 2.181, 12.376], [2.727, 2.996, 17.156], [0.432, 8.56, 16.123], [2.13, 9.781, 16.478], [4.409, 1.003, 17.976], [1.031, 4.818, 18.274], [5.36, 5.945, 14.237], [5.05, 0.558, 13.464], [6.258, 2.746, 16.941], [4.598, 1.344, 15.412]]}, "structure_after_r2SCAN": {"cell_angstrom": [10.5, 10.5, 30.0], "elements": "Si Si O O Si O Si O Si Si O O O O O O Si O O Si O O Si O O O O O Si O O O O Si O O Si Si O O Si O Si Si O O Si Si O O O O O O Si O O O O O O O Si O O Si O Si Si O O Si O O O O O O Hf O Hf O O O Hf O O O O O O O Hf O O Hf O O O Hf O Hf Hf Hf Hf O Hf O Hf Hf O Hf O O O O O Hf O O Hf Hf O O Hf Hf O O O O O O O O O Hf Hf O O O Hf O Hf Hf Ba Ba O Ba O Ba Ba O Ba Tb O O O O Tb O O", "tags": "01010000111000011101111001001111111001100001110001010110001110011110111022211112211121111122122211112122122121122121211221212111121112221121111211111111111111111", "positions_angstrom": [[4.026, 0.804, 6.171], [7.678, 4.643, 11.289], [7.85, 9.579, 5.325], [5.031, 7.068, 11.934], [6.425, 9.243, 6.083], [7.815, 1.216, 8.539], [9.622, 6.257, 6.001], [5.628, 2.714, 8.819], [4.97, 8.041, 10.655], [0.717, 2.698, 10.402], [3.506, 4.904, 12.352], [0.784, 2.546, 5.48], [5.471, 4.987, 5.532], [0.204, 5.222, 5.3], [9.85, 6.064, 7.619], [6.056, 7.686, 9.529], [6.956, 2.115, 9.603], [3.023, 9.688, 12.769], [6.724, 6.075, 7.593], [6.598, 6.227, 9.184], [0.24, 4.212, 9.746], [3.5, 3.647, 10.093], [3.244, 3.422, 11.674], [9.876, 7.841, 5.654], [8.093, 5.905, 5.491], [3.54, 7.876, 9.957], [2.8, 4.302, 5.42], [1.184, 4.244, 7.493], [4.95, 5.616, 12.66], [6.659, 1.118, 10.86], [1.314, 6.661, 9.108], [1.828, 1.8, 9.5], [8.496, 9.709, 15.353], [4.667, 3.972, 9.083], [5.438, 5.23, 9.684], [3.598, 0.368, 7.705], [8.024, 10.09, 8.449], [1.95, 8.053, 9.758], [6.229, 4.724, 12.124], [4.524, 2.376, 6.015], [1.084, 0.961, 5.784], [5.212, 10.276, 5.699], [9.383, 9.387, 5.895], [7.084, 10.057, 11.142], [8.766, 4.672, 12.438], [0.495, 8.945, 13.672], [1.238, 4.073, 5.881], [2.177, 0.593, 8.494], [4.113, 4.438, 7.672], [6.987, 1.253, 14.359], [6.049, 7.687, 5.684], [1.322, 8.112, 11.312], [2.629, 0.649, 5.303], [8.033, 9.509, 9.934], [7.034, 10.378, 15.243], [6.734, 9.429, 7.685], [9.28, 9.691, 7.5], [1.032, 0.646, 7.371], [7.684, 3.378, 10.269], [1.618, 3.229, 11.714], [1.828, 9.572, 9.17], [10.432, 10.447, 5.202], [4.257, 4.004, 6.115], [5.901, 9.379, 14.597], [7.825, 5.907, 10.209], [1.64, 9.008, 12.621], [7.845, 9.781, 12.48], [0.467, 5.274, 8.513], [5.062, 1.34, 16.681], [5.514, 9.473, 11.21], [10.066, 1.796, 10.955], [6.55, 6.152, 5.998], [4.77, 9.866, 23.946], [7.236, 8.447, 22.603], [2.221, 9.99, 24.059], [6.31, 4.745, 18.835], [6.747, 6.504, 16.519], [-0.53, 1.283, 22.024], [1.925, 6.6, 18.534], [9.744, 10.018, 24.102], [9.072, 1.443, 23.749], [9.558, 6.525, 15.03], [-0.581, 8.222, 21.994], [8.574, 4.128, 16.974], [8.839, 4.781, 23.616], [0.88, 1.299, 18.445], [0.639, 3.074, 20.414], [3.776, 3.175, 19.894], [5.825, 10.029, 20.357], [-0.496, 4.935, 21.986], [2.332, 6.647, 23.986], [7.26, 4.595, 22.432], [7.212, 10.216, 18.797], [-0.164, 3.106, 23.895], [7.705, 6.473, 24.077], [5.992, 10.051, 22.376], [0.589, 3.993, 15.145], [8.732, 6.369, 19.529], [4.724, 4.987, 21.954], [9.684, 8.332, 19.838], [4.8, 1.391, 22.14], [4.407, 8.384, 19.867], [3.475, 8.329, 23.497], [1.165, 3.102, 22.37], [7.026, 6.797, 18.425], [1.988, 8.356, 22.083], [0.877, 10.053, 22.452], [3.457, 5.335, 18.041], [3.527, 1.143, 23.75], [9.93, 1.372, 19.795], [0.658, 6.621, 20.26], [8.897, 8.122, 23.654], [-0.355, 6.533, 23.958], [4.663, 8.421, 21.91], [2.066, 4.894, 22.142], [8.688, 3.236, 19.839], [5.053, 1.833, 24.757], [4.526, 5.045, 19.835], [3.075, 8.294, 18.229], [7.923, 3.053, 24.458], [6.201, 6.421, 22.559], [7.396, 3.084, 18.296], [7.311, 0.963, 23.028], [8.535, 1.228, 18.213], [3.595, 5.03, 23.651], [-0.267, 5.193, 16.344], [3.282, 10.182, 19.975], [0.587, 10.006, 20.32], [5.937, 6.776, 20.355], [2.752, 3.107, 23.82], [8.321, 8.516, 18.258], [8.591, 10.112, 20.231], [6.331, 0.217, 16.743], [4.824, 6.859, 23.933], [2.005, 1.238, 22.228], [0.959, 6.557, 22.388], [9.986, 4.767, 19.948], [3.308, 6.662, 20.162], [5.284, 4.386, 24.437], [6.262, 1.669, 19.282], [4.446, 1.339, 19.998], [1.271, 6.697, 16.497], [1.834, 10.015, 18.419], [6.113, 2.9, 23.518], [4.388, 7.651, 16.092], [7.558, 7.516, 13.88], [5.764, 8.446, 18.336], [0.584, 5.451, 13.046], [0.473, 8.412, 18.319], [6.872, 4.142, 14.995], [9.48, 1.097, 13.353], [4.091, 2.288, 12.346], [2.358, 3.063, 17.22], [-0.015, 8.569, 16.068], [1.567, 9.932, 16.445], [4.011, 1.022, 17.888], [0.588, 4.893, 18.238], [5.131, 5.887, 14.202], [4.813, 0.532, 13.378], [5.832, 2.757, 16.845], [4.25, 1.299, 15.297]]}, "notes_on_the_results": {"known_limit": "Where our DFT code holds a lanthanide's 4f shell in the core, it uses pslibrary's PAW files with an added f projector. That projector was set by agreement with VASP, so a repeat in VASP isn't wholly independent. "}, "run_times": ["melt and quench of 2 cells with the learned potential PET-MAD, 64 runs (161 atoms): 2,252 to 5,806 s each on 4 vCPUs (AMD EPYC, Intel Xeon).", "r²SCAN relaxation in our DFT code, 127 runs (161 atoms): 147 to 1,047 s each on 16 vCPUs (AMD EPYC, Intel Xeon).", "HSE06 single point in our DFT code, 4 runs (161 atoms): 501 to 868 s each on 16 vCPUs (AMD EPYC, Intel Xeon)."]}